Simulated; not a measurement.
{"formula": "ZrNbSb", "space_group": "I4/mmm", "property": "relaxed structure and formation energy", "method": {"name": "r²SCAN", "program": "dft", "known_error": "On compounds other than oxides and halides in our tests, it missed measured formation enthalpies by 0.06 eV per atom and volumes by 1.6% on average. Its competing phases and elements may have used any of our builds. Put on one zero, their energies agreed within 0.13 meV per atom in nine of ten, but about one magnetic run in fifty ended in another state."}, "notes": ["A learned potential took the relaxation's first steps, and DFT finished it. No distortion of lower symmetry was looked for, except any that an order of spins or orbitals brings, so the crystal may be unstable against one.", "The values with spin–orbit coupling rest on a further run, with no atom moved. All the others leave it out.", "The hull is built from a list of measured and predicted phases of these elements, in the same method. Most of those were relaxed by a learned potential and then loosely by DFT, which in a few left the potential's cell as it was.", "In our tests the cohesive energies of 22 transition metals missed by 0.4 eV per atom on average, and a compound carries its elements' errors in proportion.", "The states at the Fermi level are averaged over about 0.1 eV.", "The formation energy is relative to ω-Zr (lower in r²SCAN than its usual form), bcc Nb and rhombohedral Sb."], "values": {"formation_energy_eV_per_atom": -0.627, "energy_above_hull_meV_per_atom": 0, "cohesive_energy_eV_per_atom": 5.52, "band_gap_eV": 0.0, "states_at_fermi_level_per_eV_per_atom": 0.58, "unenhanced_sommerfeld_coefficient_mJ_per_K2_per_mol_of_atoms": 1.36, "density_g_per_cm3": 7.99, "volume_Å3_per_atom": 21.2, "magnetic_order": "none", "formation_energy_with_spin_orbit_eV_per_atom": -0.627, "band_gap_with_spin_orbit_eV": 0.0, "states_at_fermi_level_with_spin_orbit_per_eV_per_atom": 0.57, "dimensions_of_bonding": 3, "is_polar": false, "nearest_neighbours_Å": {"Nb–Nb": 2.91, "Nb–Sb": 2.92, "Zr–Sb": 2.94}, "neighbours": {"Zr": "5 Sb at 2.94 Å and 4 Nb at 3.23 Å", "Nb": "4 Nb at 2.91 Å, 4 Sb at 2.92 Å and 4 Zr at 3.23 Å [cuboctahedron]", "Sb": "4 Nb at 2.92 Å and 5 Zr at 2.94 Å"}, "shortest_distances_of_other_pairs_Å": {"Zr–Zr": 3.85}, "lowest_mixture_of_other_formulas": [{"formula": "Zr10Sb7", "space_group": "P-31m", "share_of_atoms": 0.515, "formation_energy_eV_per_atom": -0.831, "structure_is_from": "our own calculations"}, {"formula": "Nb3Sb", "space_group": "Pm-3n", "share_of_atoms": 0.364, "formation_energy_eV_per_atom": -0.364, "structure_is_from": "the Materials Project"}, {"formula": "ZrNb2Sb", "space_group": "Cmcm", "share_of_atoms": 0.121, "formation_energy_eV_per_atom": -0.466, "structure_is_by_analogy": true}], "energy_above_that_mixture_meV_per_atom": -10}, "structure": {"cell": {"a": 4.119, "c": 14.998}, "sites": [["Zr", "4e", 0, 0, 0.1658], ["Nb", "4c", 0, 0.5, 0], ["Sb", "4e", 0, 0, 0.3615]], "relaxed_in": "r²SCAN", "before_relaxation": {"source": "a calculated one, made by putting other elements into a structure from the Materials Project or the Crystallography Open Database and relaxing it with the learned potential PET-OMat", "space_group": "I4/mmm", "cell": {"a": 4.131, "c": 15.033}, "sites": [["Zr", "4e", 0, 0, 0.1661], ["Nb", "4c", 0, 0.5, 0], ["Sb", "4e", 0, 0, 0.3618]]}}, "notes_on_the_results": {"notes": ["Another structure of this formula, one built by analogy with a form of ZrNbP, in space group Pnma, lies 7 meV per atom above the crystal.", "The relaxed crystal is itself among the listed phases, one from our own calculations.", "No lower state came from starting with parallel or opposed spins. The first, coarse run had moments, which died in the relaxation."]}, "run_times": {"relaxation_and_ground_state": ["r²SCAN single point, 12 runs: from 4 s (6 atoms, 243 k-points, light settings) to 43 s (12 atoms, 144 k-points, spin-polarised, light settings) on 4 vCPUs, summing to 2.7 min.", "r²SCAN relaxation (6 atoms, 400 k-points, spin-polarised, 6 steps): 9 s on 16 vCPUs (AMD EPYC).", "r²SCAN relaxation (6 atoms, 400 k-points, spin-polarised, 6 steps): 19 s on 4 vCPUs (Intel Xeon 6975P-C).", "r²SCAN single point with band energies (6 atoms, 400 k-points, bands at 172 k-points): 15 s on 4 vCPUs (Intel Xeon 6975P-C).", "r²SCAN single point with density of states (6 atoms, 147 k-points, 1,176-point k-mesh for the density of states): 6 s on 4 vCPUs (AMD EPYC 9R45).", "r²SCAN+SOC single point with density of states (6 atoms, 147 k-points, 1,176-point k-mesh for the density of states): 29 s on 4 vCPUs (Intel Xeon 6975P-C).", "Together these used 18 vCPU-minutes."]}}